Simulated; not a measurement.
{"formula": "Ca7PoBr12", "space_group": "R-3", "property": "electric field gradients and quadrupole couplings", "method": {"name": "r²SCAN+rVV10", "program": "dft", "known_error": "In our tests on 74 crystals, 83 quadrupole couplings of various elements lay typically 10% from the measured ones, and within 25% four times in five, though small ones can be far off."}, "notes": ["The gradients are for atoms at rest. Vzz is the tensor's principal value of largest size. A coupling is the size of eQVzz/h, for the isotope's tabulated quadrupole moment Q (Stone, IAEA, INDC(NDS)-0833, 2021). A site's number counts its element's sites in the structure's order.", "Spin–orbit coupling is left out, which can move the gradients at and beside Po. In our tests it moved some heavy elements' by next to nothing, and Bi's in Bi₂Se₃ by over half.", "We haven't compared a gradient at Po with measurement, so the known error doesn't cover it.", "The remaining notes are on the crystal's structure and ground state.", "Nearly all the compounds of Po from which the hull is built are copies of like elements' compounds, so a missing competing phase is likelier than usual.", "Without spin–orbit coupling, the gap in r²SCAN+rVV10 of a compound of Pb, Bi or Po can be far wider than the real one, as it is in PbTe and Bi₂Te₃.", "With spin–orbit coupling a gap in r²SCAN+rVV10 is usually too narrow, so it needn't be nearer the real one than the gap without."], "caution": "Some of these results are doubtful; see the notes after them.", "structure": {"cell": {"a": 15.194, "c": 10.278}, "sites": [["Ca", "3a", 0, 0, 0], ["Ca", "18f", 0.0443, 0.1862, 0.3209], ["Po", "3b", 0, 0, 0.5], ["Br", "18f", 0.0328, 0.5849, 0.1606], ["Br", "18f", 0.0426, 0.17, 0.8339]], "relaxed_in": "r²SCAN+rVV10", "starting_structure": "a guess, made by putting other elements into another crystal's structure, with its cell estimated from like compounds, by learned potentials and a fit to DFT's volumes"}, "values": {"sites": {"Ca1": {"Vzz_1e21_V_per_m2": -0.29, "asymmetry": 0.0, "isotope": "43Ca", "quadrupole_coupling_size_MHz": 0.288, "highest_NQR_line_MHz": 0.062}, "Ca2": {"Vzz_1e21_V_per_m2": 0.66, "asymmetry": 0.92, "isotope": "43Ca", "quadrupole_coupling_size_MHz": 0.651, "highest_NQR_line_MHz": 0.127}, "Po": {"Vzz_1e21_V_per_m2": 0.2, "asymmetry": 0.0}, "Br1": {"Vzz_1e21_V_per_m2": -10.9, "asymmetry": 0.74, "Vzz_axis": "at 89° to its shortest bond (to Ca)", "isotope": "79Br", "quadrupole_coupling_size_MHz": 81.1, "highest_NQR_line_MHz": 44.1}, "Br2": {"Vzz_1e21_V_per_m2": 2.59, "asymmetry": 0.73, "Vzz_axis": "at right angles to c", "isotope": "79Br", "quadrupole_coupling_size_MHz": 19.3, "highest_NQR_line_MHz": 10.5}}}, "ground_state": {"method": "r²SCAN+rVV10", "program": "dft", "energy_above_hull_meV_per_atom": 34, "magnetic_order": "none"}, "notes_on_the_results": {"notes": ["By Löwdin's projections, Br1's p orbital along the axis of Vzz holds 1.90 electrons, and the two across it 1.81 each on average; Br2's p orbital along the axis of Vzz holds 1.82 electrons, and the two across it 1.84 each on average. These counts move charge from anions to cations, so they compare only between sites with like neighbours, and to about 0.03 electron. In our tests an imbalance of under 0.2 electron followed the gradient poorly.", "Where the asymmetry is near 1, Vzz's sign and axis say little."]}, "run_times": {"this_property": ["r²SCAN+rVV10 single point with electric field gradients (20 atoms, 4×4×4 k-mesh): 7 s on 16 vCPUs (AMD EPYC).", "r²SCAN+rVV10 single point (20 atoms, 4×4×4 k-mesh): 20 s on 16 vCPUs (Intel Xeon).", "Together these used 7.2 vCPU-minutes."]}}